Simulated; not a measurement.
{"formula": "Ni3IrGe2", "space_group": "Pmc2_1", "property": "Bader charges", "method": {"name": "r²SCAN, with Bader's analysis of the density", "program": "our DFT code", "known_error": "In our tests on over 100 crystals, our DFT code's and VASP's mean charges of an element differed by 0.01 e in the median, and by about 0.3 e at most, in perchlorates, where our DFT code's match a calculation with all the electrons."}, "notes": ["Sites are numbered by element in the order of the structure's list, and are given only where an element's atoms differ by 0.05 e or more.", "A Bader charge is not an oxidation state: in a salt it's usually smaller, and in an alloy it also counts how the atoms share the space.", "Our own script averages the atoms' charges, and gives any maximum of the density on a bond between two like atoms of a non-metal or metalloid to those atoms.", "Electrons between the atoms, as in an electride, count as an atom's unless the density has a maximum there.", "The values leave out spin–orbit coupling."], "values": {"mean_charges_e": {"Ni": 0.0, "Ir": -0.58, "Ge": 0.29}, "charges_of_unlike_sites_e": {"Ni1": 0.07, "Ni2": 0.0, "Ni3": -0.07, "Ge1": 0.39, "Ge2": 0.18}, "mean_basin_volumes_Å3": {"Ni": 11.0, "Ir": 16.9, "Ge": 12.2}}, "structure": {"cell": {"a": 3.781, "b": 7.209, "c": 5.453}, "sites": [["Ni", "2a", 0, 0.0488, 0], ["Ni", "2a", 0, 0.3087, 0.3917], ["Ni", "2b", 0.5, 0.184, 0.7004], ["Ir", "2b", 0.5, 0.4439, 0.086], ["Ge", "2a", 0, 0.3585, 0.8151], ["Ge", "2b", 0.5, 0.1286, 0.2774]], "relaxed_in": "r²SCAN", "starting_structure": "a calculated one from the Alexandria database"}, "ground_state": {"method": "r²SCAN", "program": "our DFT code", "energy_above_hull_meV_per_atom": 32, "magnetic_order": "none"}, "run_times": {"this_property": ["Our DFT code, r²SCAN single point with Bader charges (12 atoms, 600 k-points): 2.2 min on 4 vCPUs (AMD EPYC)."]}}